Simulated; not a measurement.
{"formula": "GaTi2Te4", "space_group": "C2/m", "property": "magnetic ground state among collinear orders", "method": {"name": "r²SCAN+rVV10", "program": "dft", "known_error": "On metals with no moment on V to Ni or in an f shell in our tests, it told rightly whether a magnet has a net moment or is an antiferromagnet in 4 of 7, gave moments to 7 of 18 that have no magnetic order, and made weak magnets' moments several times too large. Its competing phases and elements may have used any of our builds. Put on one zero, their energies agreed within 0.13 meV per atom in nine of ten, but about one magnetic run in fifty ended in another state."}, "notes": ["The moments are spins alone, and a site's is that within a sphere whose radius is about 0.4 of its atom's shortest bond.", "A label such as Te1 counts that element's sites, in the structure's order.", "The values with spin–orbit coupling rest on a further run, with no atom moved and the spins started along c. All the others leave it out.", "r²SCAN+rVV10 can give a metal moments that are too large, or that the real one lacks, and can choose the wrong order."], "caution": "Some of these results are doubtful; see the notes after them.", "values": {"magnetic_order": "antiferromagnetic", "kind_of_order_is_decided_in_this_method": false, "net_moment_μB_per_formula_unit": 0.0, "site_moments_μB": {"Ti": [0.72, -0.72], "Te1": [0.06, -0.06], "Te2": [0.05, -0.05]}, "with_spin_orbit": {"sizes_of_spin_moments_μB": {"Ti": 0.73}}, "without_it_on_the_same_k_points": {"sizes_of_spin_moments_μB": {"Ti": 0.72}}, "list_of_orders": [{"order": "the ground state's order (spins opposed in none of the Ti–Ti pairs at 3.43 Å, none at 4.44 Å and all at 6.90 Å)", "energy_meV_per_magnetic_atom": -0.2}, {"order": "parallel spins", "energy_meV_per_magnetic_atom": 0}, {"order": "spins opposed in none of the Ti–Ti pairs at 3.43 Å, all at 4.44 Å and all at 6.90 Å", "energy_meV_per_magnetic_atom": 6.5}, {"order": "spins opposed in none of the Ti–Ti pairs at 3.43 Å, all at 4.44 Å and none at 6.90 Å", "energy_meV_per_magnetic_atom": 7.1}, {"order": "spins opposed in all of the Ti–Ti pairs at 3.43 Å, none at 4.44 Å and all at 6.90 Å (0.2 μB on Ti)", "energy_meV_per_magnetic_atom": 64}]}, "structure": {"cell": {"a": 15.38, "b": 3.856, "c": 6.814, "beta": 110.98}, "sites": [["Ga", "2a", 0, 0, 0], ["Ti", "4i", 0.2599, 0, 0.3006], ["Te", "4i", 0.1204, 0, 0.4685], ["Te", "4i", 0.3494, 0, -0.0018]], "relaxed_in": "r²SCAN+rVV10", "starting_structure": "a calculated one from the Alexandria database"}, "ground_state": {"method": "r²SCAN+rVV10", "program": "dft", "energy_above_hull_meV_per_atom": 104}, "notes_on_the_results": {"notes": ["By their coarse meshes of k-points, the list's energies can be several meV off.", "The magnetic order is undecided, since the lowest states are too close to rank with confidence. One of them has a net moment of 1.6 μB per formula unit, and the values are for another. Spins are parallel out to 6.81 Å, and opposed in all of the Ti–Ti pairs at 6.90 Å and in none at 7.03 Å. The spins form alternating (100) layers, 7.2 Å apart.", "This is the lowest state found from 19 collinear starts. The list's distances and energies, per Ti, are from rougher runs with fewer k-points, on the structure relaxed from parallel spins. With the full k-points, and relaxed only where that promised a gain, this state lies 2.1 meV per Ti below parallel spins. Relaxing this order promised next to no gain, so its structure is the one to which the parallel start relaxed. The list leaves out further states, from +17.6 up."]}}